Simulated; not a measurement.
{"formula": "HoPtSb", "space_group": "F-43m", "property": "orbital make-up of the electronic states", "method": {"name": "r²SCAN, with Löwdin's projections of the states", "program": "our DFT code", "known_error": "In our tests on 61 crystals, our DFT code and VASP agreed within 0.05 eV on a centre and 1 point on a share nine times in ten, but another choice of orbitals often changes a share by 10 to 60% of itself, and typically moves a centre by 0.1 eV, or by 0.3 for an early metal's d and 0.7 for a metal's p."}, "notes": ["Our DFT code projects the states on free atoms' orbitals, made orthogonal by Löwdin's method, and our own script averages over energy, so counts and shares are approximate.", "A shell's centre is the mean energy of the middle 80% of its filled states, over all its element's atoms, and its marks are the means around their 10% and 90% points. Its count includes its share of the bonds, so a formally empty shell has one too.", "Energies are from the valence-band top, and states are counted down to −12 eV, or −17 for Ho 5d, Sb 5s and Sb 5p. A shell may have gaps between its marks, so its centre is a mean and needn't be a level. Weight in a distant band can pull a mark far out, and the centre too.", "The shares of the highest filled and the lowest empty state are means over any states that are degenerate with them. Those within 0.3 eV can differ, since a flatter band nearby can outweigh that state.", "The rest of the states lies in shells that aren't named, such as most elements' outer s, or in no orbital, as between the atoms. At the lowest empty state it is so large that the named shells are a poor description. Most metals' empty p shells aren't projected on, so their neighbours' counts and shares take in part of that weight.", "The d shell of Ho is wide enough to take in part of the neighbours' states, so its weight in the filled states can be too high.", "These states are calculated without spin–orbit coupling, which would split Pt 5d and Sb 5p, and could mix or swap the make-up of the band edges.", "The remaining notes are on the crystal's structure and ground state.", "Ho is calculated as trivalent, with its 4f electrons held in the core, so their moment and levels are left out. Its PAW file is pslibrary's, regenerated with an added f projector that was set by agreement with VASP.", "The ground state's band edges weren't searched for again with spin–orbit coupling, so its gap with that may be too wide. The ground state's two gaps alone don't show whether spin–orbit coupling has inverted the bands.", "With spin–orbit coupling a gap in r²SCAN is usually too narrow, unless the bands are inverted, so it needn't be nearer the real one than the gap without.", "The ground state's values with spin–orbit coupling are our DFT code's without it, plus the changes that VASP finds in r²SCAN, since our DFT code can't add it with our PAW files that hold 4f electrons in the core."], "caution": "The crystal's structure or ground state is in some doubt; see the notes after the results.", "structure": {"cell": {"a": 6.548}, "sites": [["Ho", "4a", 0, 0, 0], ["Pt", "4c", 0.25, 0.25, 0.25], ["Sb", "4b", 0.5, 0.5, 0.5]], "relaxed_in": "r²SCAN", "starting_structure": "a calculated one from the Materials Project"}, "values": {"filled_shells": {"Ho 5d": {"electrons_per_atom": 2.2, "centre_eV": -3.14, "lower_mark_eV": null, "upper_mark_eV": -0.9}, "Pt 5d": {"electrons_per_atom": 9.0, "centre_eV": -3.92, "lower_mark_eV": -5.1, "upper_mark_eV": -2.3}, "Sb 5s": {"electrons_per_atom": 1.5, "centre_eV": -10.24, "lower_mark_eV": -10.9, "upper_mark_eV": -5.7}, "Sb 5p": {"electrons_per_atom": 3.6, "centre_eV": -3.56, "lower_mark_eV": -5.9, "upper_mark_eV": -1.2}}, "shares_within_0.3_eV_of_the_valence_band_top_percent": {"Ho 5d": 64, "Sb 5p": 23, "Pt 5d": 6, "the rest": 7}, "shares_within_0.3_eV_of_the_conduction_band_bottom_percent": {"Ho 5d": 34, "Pt 5d": 17, "Sb 5s": 16, "Sb 5p": 13, "the rest": 20}, "shares_of_the_highest_filled_state_percent": {"Ho 5d": 73, "Sb 5p": 17, "Pt 5d": 2, "the rest": 8}, "shares_of_the_lowest_empty_state_percent": {"Sb 5s": 51, "the rest": 49}}, "ground_state": {"method": "r²SCAN", "program": "our DFT code", "energy_above_hull_meV_per_atom": 0, "magnetic_order_without_4f_moments": "none"}, "notes_on_the_results": {"notes": ["Part of Ho 5d lies far down, among the s bands, which pull its lower mark down to −7.6 eV, so that isn't given as a value.", "The remaining notes are on the crystal's structure and ground state.", "Without spin–orbit coupling, a narrow gap in r²SCAN of a compound of Sb, Te, Hg or Tl can be too wide as well as too narrow."]}, "run_times": {"this_property": ["Our DFT code, r²SCAN single point with density of states (3 atoms, 8×8×8 k-mesh, 15×15×15 k-mesh for the density of states): 12 s on 4 vCPUs (AMD EPYC)."]}}